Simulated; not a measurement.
{"material": "amorphous SiO₂/largely crystalline HfO₂ with an oxide layer of 75% Ge and 25% B", "family": "dipole layers between amorphous silica and largely crystalline hafnia", "design": {"dopant": "Ge", "codopant": "B", "share": 25}, "added_cations_1e14_per_cm2": {"B": 1.81, "Ge": 5.44}, "method": "Learned potentials made this structure. NEP89 quenched the two films, and PET-MAD relaxed them, and then, with every mass set to 25 u, melted the middle of the stack at 5000 K, held it at 3200 K for 4.5 ps, cooled it to 1400 K in 9 ps and then to 100 K, and relaxed it. r²SCAN at 500 eV (PAW, Γ point, dipole correction) then relaxed it for up to 12 steps, towards 0.12 eV/Å. Atoms tagged 0 stayed where the potentials put them, and those tagged 2 moved as one body. The undoped stacks' and crystalline oxides' values were calculated beforehand in the DFT code, with the same PAW files. A threshold shift is the vacuum step of a blank, which is the same stack with a layer of HfO₂, less this stack's.", "check_against_measurements": "This method missed its check: for six elements, differences between mean shifts were 0.32 V off, where 0.25 was allowed and predicting no change gives 0.44. That supports a large change's direction, and not its size. The other quantities are unchecked. No measured shift was compared for B. No measured shift was compared for Ge.", "limits": "There is no silicon channel, gate metal or fixed charge, and the layer was put at the interface by hand. The potentials have no explicit long-range electrostatics. PET-MAD's energies favour large dipoles more than r²SCAN's do, so it probably exaggerates differences between layers. The slab's free faces can set its gap. The melt's height is fixed by an assumed volume for each oxide, which the added thickness mostly repeats.", "note": "This is one small glass. Its step scatters from glass to glass by 0.6 to 1.2 V, depending on the layer, so only the mean of many is a prediction. A state's shares are as the DFT code divides it among the atoms, and another division would give other shares.", "zero_of_the_shifts": "The blank only adds HfO₂ to HfO₂, which should shift nothing, yet its vacuum step lies 0.26 ± 0.05 V from that of the stack with no layer, for an unknown cause. So the zero of these shifts is unsure by about that much, and those from the blank were mostly more negative than the measured ones. This layer's mean shift is negative from the blank and positive from the stack with no layer, so the calculation doesn't show which way it moves a threshold.", "threshold_shift_of_all_cells_V": {"mean": -0.161, "standard_error": 0.087, "cells": 124, "mean_from_the_stack_with_no_layer": 0.099}, "r2SCAN": {"vacuum_step_hafnia_less_silica_eV": -2.011, "slab_gap_eV": 3.674, "highest_filled_state_shares": {"O": 0.95, "Si": 0.04, "Hf": 0.01, "B": 0.0, "Ge": 0.0}, "lowest_empty_state_shares": {"O": 0.39, "Si": 0.0, "Hf": 0.6, "B": 0.0, "Ge": 0.01}, "threshold_shift_V": 1.464, "largest_force_left_eV_per_angstrom": 0.099, "dopants": {"B": {"effective_coordination_number": 3.0, "oxygen_bond_angstrom": 1.366, "share_of_its_oxygens_on_Si": 0.33, "share_of_its_oxygens_on_Hf": 0.33}, "Ge": {"effective_coordination_number": 4.04, "oxygen_bond_angstrom": 1.755, "share_of_its_oxygens_on_Si": 0.04, "share_of_its_oxygens_on_Hf": 0.78}}, "Si_O_Si_bridges": 44, "oxygens_on_one_Si": 8, "O_O_bonds": 0}, "structure_from_the_learned_potentials": {"cell_angstrom": [10.5, 10.5, 29.0], "elements": "O O Si Si O O O O O Si O O O Si Si Si O O Si O Si O O Si O Si O Si O O O O O O O Si Si O Si O Si Si Si O O O Si Si O Si O O O O Si O O Si O O O O O O Si O O O O O Si O Hf O O O O Hf Hf Hf O O O O O Hf O Hf O Hf O O O O Hf Hf O O Hf O O O Hf Hf Hf O O O O Hf O O Hf O O Hf Hf O O O O O O O O Hf O Hf O O O O Hf O O O Hf Hf O Hf O O Hf O O O O O O O B O Ge O B Ge O O O O Ge Ge Ge Ge O O O", "tags": "01011100010100111110101100111011011000000010000101000001101110110101001122121222111121212111222212121112122211222112112212211112111212212221121211111111111111111111111", "positions_angstrom": [[4.548, 9.423, 6.25], [9.853, 3.606, 9.256], [1.286, 8.733, 8.859], [0.654, 2.723, 9.584], [1.724, 0.101, 12.515], [3.067, 1.734, 10.912], [8.358, 1.677, 8.42], [8.595, 7.397, 7.713], [8.01, 4.345, 7.525], [5.025, 7.113, 9.956], [7.079, 8.586, 5.76], [0.464, 1.893, 10.948], [4.397, 6.359, 8.637], [4.321, 5.8, 7.14], [5.905, 10.148, 10.784], [1.757, 1.565, 11.882], [8.946, 8.683, 9.865], [7.952, 7.584, 12.019], [8.589, 8.967, 11.414], [0.946, 1.65, 8.402], [9.399, 7.327, 9.103], [2.76, 8.645, 8.171], [6.044, 0.94, 9.746], [4.008, 5.122, 11.694], [8.089, 6.135, 5.534], [7.242, 4.876, 6.181], [7.451, 3.07, 15.6], [3.404, 2.853, 9.763], [5.014, 10.441, 12.091], [6.336, 0.711, 5.278], [5.369, 8.731, 10.05], [3.924, 6.631, 11.053], [6.229, 2.314, 7.317], [7.43, 10.062, 11.406], [2.605, 4.752, 12.433], [0.662, 1.818, 6.791], [0.393, 9.435, 6.184], [3.767, 2.085, 8.252], [6.037, 2.273, 5.72], [2.039, 2.406, 6.215], [8.977, 3.139, 7.989], [6.831, 1.205, 8.318], [1.076, 9.244, 11.964], [0.237, 0.528, 5.885], [6.647, 10.227, 7.697], [4.456, 2.57, 5.579], [3.451, 2.866, 6.834], [3.69, 2.38, 15.673], [1.895, 8.942, 5.742], [2.027, 3.948, 13.707], [9.952, 2.892, 6.706], [6.951, 3.549, 5.208], [3.434, 4.455, 7.117], [9.718, 8.455, 5.591], [8.378, 7.651, 6.126], [4.335, 3.986, 10.502], [1.981, 3.649, 9.567], [3.227, 8.516, 6.597], [3.083, 3.652, 14.917], [0.882, 4.748, 14.524], [6.693, 0.125, 20.224], [3.613, 6.975, 6.27], [5.1, 5.238, 12.849], [6.428, 6.342, 10.248], [6.135, 9.835, 6.2], [8.979, 6.071, 10.037], [0.512, 7.299, 9.035], [1.682, 8.02, 12.862], [0.296, 9.447, 7.797], [5.799, 5.492, 6.574], [7.791, 6.182, 11.115], [1.444, 9.262, 10.372], [1.503, 0.126, 22.262], [5.337, 8.881, 21.783], [10.139, 9.224, 17.625], [0.134, 0.13, 23.735], [6.491, 1.398, 17.788], [9.34, 1.876, 23.362], [1.502, 7.127, 22.261], [9.34, 8.875, 23.365], [6.545, 3.62, 20.219], [5.202, 2.785, 15.973], [0.216, 6.834, 16.212], [9.336, 0.241, 19.983], [5.383, 7.13, 23.741], [5.17, 9.959, 14.018], [8.194, 0.126, 23.791], [5.158, 5.09, 19.629], [2.614, 1.876, 21.978], [8.746, 5.475, 19.669], [2.964, 1.765, 17.047], [8.945, 1.145, 16.626], [0.135, 7.129, 23.736], [8.194, 3.627, 23.789], [4.087, 8.875, 23.366], [6.751, 7.127, 22.267], [9.022, 7.822, 19.725], [0.087, 5.382, 21.778], [0.059, 9.138, 19.584], [7.862, 1.877, 21.979], [3.996, 0.59, 19.562], [1.572, 2.52, 13.16], [6.554, 6.293, 13.674], [1.502, 3.627, 22.262], [3.292, 8.969, 19.661], [8.194, 7.126, 23.792], [5.383, 0.128, 23.74], [7.863, 5.378, 21.978], [2.216, 5.25, 17.234], [2.527, 1.968, 19.143], [7.865, 8.876, 21.979], [5.383, 3.628, 23.741], [4.086, 5.376, 23.367], [9.048, 9.071, 15.26], [9.104, 3.464, 19.892], [4.087, 1.875, 23.368], [9.042, 7.618, 16.63], [3.703, 6.467, 19.517], [0.088, 8.881, 21.779], [5.336, 5.381, 21.784], [1.533, 7.611, 20.02], [0.134, 3.628, 23.734], [2.942, 3.627, 23.789], [7.358, 8.775, 17.612], [7.697, 5.212, 12.366], [5.698, 1.8, 19.526], [0.586, 1.833, 18.677], [6.752, 0.126, 22.268], [1.757, 3.726, 20.103], [6.694, 0.465, 14.848], [7.689, 6.66, 15.433], [2.942, 0.126, 23.79], [2.752, 10.218, 16.123], [0.087, 1.881, 21.776], [2.616, 8.877, 21.975], [4.148, 3.263, 19.297], [9.339, 5.376, 23.364], [6.751, 3.627, 22.267], [5.336, 1.882, 21.783], [1.869, 5.554, 19.153], [1.669, 10.412, 20.16], [2.941, 7.126, 23.788], [7.207, 8.762, 19.652], [2.614, 5.377, 21.977], [5.195, 8.738, 18.925], [5.312, 7.029, 16.682], [10.449, 5.741, 18.917], [6.022, 4.905, 15.242], [2.613, 6.866, 14.792], [3.146, 9.097, 14.417], [2.465, 7.97, 13.998], [8.108, 6.015, 17.8], [5.612, 8.626, 17.208], [3.706, 1.04, 14.767], [6.211, 3.579, 15.545], [9.882, 1.92, 19.919], [6.717, 6.797, 20.139], [2.589, 9.202, 17.868], [4.839, 9.798, 16.263], [0.944, 0.184, 15.588], [9.884, 10.292, 16.155], [7.261, 1.398, 16.202], [6.63, 5.835, 16.729], [1.529, 5.85, 15.736], [9.966, 9.311, 12.171], [5.789, 8.117, 13.779], [5.905, 4.753, 17.883]]}, "structure_after_r2SCAN": {"cell_angstrom": [10.5, 10.5, 29.0], "elements": "O O Si Si O O O O O Si O O O Si Si Si O O Si O Si O O Si O Si O Si O O O O O O O Si Si O Si O Si Si Si O O O Si Si O Si O O O O Si O O Si O O O O O O Si O O O O O Si O Hf O O O O Hf Hf Hf O O O O O Hf O Hf O Hf O O O O Hf Hf O O Hf O O O Hf Hf Hf O O O O Hf O O Hf O O Hf Hf O O O O O O O O Hf O Hf O O O O Hf O O O Hf Hf O Hf O O Hf O O O O O O O B O Ge O B Ge O O O O Ge Ge Ge Ge O O O", "tags": "01011100010100111110101100111011011000000010000101000001101110110101001122121222111121212111222212121112122211222112112212211112111212212221121211111111111111111111111", "positions_angstrom": [[4.548, 9.423, 6.25], [9.846, 3.584, 9.269], [1.286, 8.733, 8.859], [0.65, 2.705, 9.593], [1.741, 0.053, 12.505], [3.09, 1.712, 10.897], [8.358, 1.677, 8.42], [8.595, 7.397, 7.713], [8.01, 4.345, 7.525], [5.047, 7.1, 9.94], [7.079, 8.586, 5.76], [0.479, 1.846, 10.942], [4.397, 6.359, 8.637], [4.321, 5.8, 7.14], [5.924, 10.114, 10.757], [1.78, 1.511, 11.859], [8.936, 8.64, 9.877], [8.002, 7.471, 12.006], [8.598, 8.893, 11.431], [0.946, 1.65, 8.402], [9.406, 7.309, 9.088], [2.76, 8.645, 8.171], [6.084, 0.926, 9.758], [4.044, 5.094, 11.647], [8.089, 6.135, 5.534], [7.242, 4.876, 6.181], [7.563, 3.015, 15.485], [3.405, 2.839, 9.751], [4.998, 10.409, 12.032], [6.336, 0.711, 5.278], [5.392, 8.711, 10.01], [3.956, 6.62, 11.047], [6.229, 2.314, 7.317], [7.418, 9.967, 11.446], [2.64, 4.705, 12.368], [0.662, 1.818, 6.791], [0.393, 9.435, 6.184], [3.767, 2.085, 8.252], [6.037, 2.273, 5.72], [2.039, 2.406, 6.215], [8.977, 3.139, 7.989], [6.831, 1.205, 8.318], [1.088, 9.201, 11.957], [0.237, 0.528, 5.885], [6.647, 10.227, 7.697], [4.456, 2.57, 5.579], [3.451, 2.866, 6.834], [3.804, 2.321, 15.552], [1.895, 8.942, 5.742], [2.096, 3.891, 13.644], [9.952, 2.892, 6.706], [6.951, 3.549, 5.208], [3.434, 4.455, 7.117], [9.718, 8.455, 5.591], [8.378, 7.651, 6.126], [4.363, 3.972, 10.447], [1.977, 3.632, 9.588], [3.227, 8.516, 6.597], [3.208, 3.603, 14.808], [0.961, 4.676, 14.489], [6.843, 0.086, 20.094], [3.613, 6.975, 6.27], [5.146, 5.191, 12.79], [6.45, 6.324, 10.216], [6.135, 9.835, 6.2], [9.003, 6.017, 9.971], [0.512, 7.299, 9.035], [1.717, 7.967, 12.824], [0.296, 9.447, 7.797], [5.799, 5.492, 6.574], [7.822, 6.095, 11.046], [1.443, 9.255, 10.368], [1.653, 0.089, 22.132], [5.488, 8.843, 21.652], [10.23, 9.179, 17.499], [0.285, 0.092, 23.604], [6.64, 1.332, 17.658], [9.49, 1.838, 23.232], [1.652, 7.089, 22.13], [9.49, 8.837, 23.234], [6.7, 3.577, 20.09], [5.318, 2.706, 15.863], [0.384, 6.846, 16.099], [9.502, 0.195, 19.86], [5.533, 7.092, 23.61], [5.266, 9.888, 13.923], [8.345, 0.088, 23.66], [5.297, 5.034, 19.5], [2.765, 1.839, 21.848], [8.878, 5.43, 19.543], [3.081, 1.711, 16.931], [9.079, 1.085, 16.465], [0.286, 7.091, 23.605], [8.345, 3.589, 23.659], [4.237, 8.837, 23.235], [6.902, 7.089, 22.136], [9.166, 7.788, 19.58], [0.238, 5.344, 21.647], [0.214, 9.094, 19.44], [8.013, 1.839, 21.848], [4.148, 0.541, 19.426], [1.619, 2.464, 13.139], [6.638, 6.226, 13.569], [1.652, 3.589, 22.131], [3.433, 8.939, 19.539], [8.344, 7.088, 23.661], [5.533, 0.09, 23.609], [8.014, 5.34, 21.847], [2.341, 5.202, 17.13], [2.679, 1.924, 19.016], [8.015, 8.838, 21.848], [5.534, 3.59, 23.611], [4.237, 5.338, 23.237], [9.132, 8.975, 15.135], [9.261, 3.426, 19.787], [4.238, 1.837, 23.237], [9.165, 7.539, 16.521], [3.842, 6.403, 19.39], [0.238, 8.843, 21.648], [5.487, 5.343, 21.653], [1.675, 7.562, 19.907], [0.285, 3.59, 23.603], [3.092, 3.59, 23.659], [7.483, 8.72, 17.48], [7.728, 5.088, 12.262], [5.854, 1.752, 19.386], [0.738, 1.8, 18.555], [6.902, 0.088, 22.137], [1.906, 3.693, 19.978], [6.803, 0.396, 14.734], [7.812, 6.583, 15.312], [3.093, 0.088, 23.659], [2.859, 10.159, 16.014], [0.238, 1.844, 21.646], [2.766, 8.839, 21.844], [4.299, 3.205, 19.172], [9.489, 5.338, 23.233], [6.901, 3.589, 22.136], [5.486, 1.844, 21.653], [1.992, 5.52, 19.035], [1.817, 10.377, 20.043], [3.092, 7.088, 23.658], [7.347, 8.723, 19.515], [2.765, 5.339, 21.846], [5.33, 8.687, 18.806], [5.443, 6.959, 16.578], [10.573, 5.724, 18.785], [6.116, 4.837, 15.134], [2.751, 6.781, 14.674], [3.255, 9.023, 14.327], [2.559, 7.902, 13.911], [8.234, 5.94, 17.675], [5.739, 8.559, 17.088], [3.809, 0.976, 14.659], [6.317, 3.514, 15.434], [10.029, 1.877, 19.789], [6.872, 6.748, 20.006], [2.674, 9.153, 17.777], [4.942, 9.735, 16.173], [1.052, 0.056, 15.459], [9.979, 10.204, 16.005], [7.391, 1.34, 16.063], [6.756, 5.76, 16.599], [1.655, 5.806, 15.636], [9.979, 9.244, 12.18], [5.881, 8.056, 13.682], [6.045, 4.681, 17.762]]}, "run_times": ["melt and quench of 2 cells with the learned potential PET-MAD, 64 runs (167 atoms): 2,628 to 5,734 s each on 4 vCPUs (AMD EPYC, Intel Xeon).", "r²SCAN relaxation, 127 runs (167 atoms): 89 to 947 s each on 16 vCPUs (AMD EPYC, Intel Xeon).", "HSE06 single point, 4 runs (167 atoms): 550 to 1,149 s each on 16 vCPUs (AMD EPYC, Intel Xeon)."]}